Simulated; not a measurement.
{"formula": "Sr3SiO", "space_group": "Pnma", "property": "orbital make-up of the electronic states", "method": {"name": "r²SCAN+rVV10, with Löwdin's projections of the states", "program": "our DFT code", "known_error": "In our tests on 61 crystals, our DFT code and VASP agreed within 0.05 eV on a centre and 1 point on a share nine times in ten, but another choice of orbitals often changes a share by 10 to 60% of itself, and typically moves a centre by 0.1 eV, or by 0.3 for an early metal's d and 0.7 for a metal's p."}, "notes": ["Our DFT code projects the states on free atoms' orbitals, made orthogonal by Löwdin's method, and our own script averages over energy, so counts and shares are approximate.", "A shell's centre is the mean energy of the middle 80% of its filled states, over all its element's atoms, and its marks are the means around their 10% and 90% points. Its count includes its share of the bonds, so a formally empty shell has one too.", "What a shell has below the lowest energy that is counted, as in the 2s bands of N, O and F, is left out, so its count can be short.", "Energies are from the valence-band top, and states are counted down to −12 eV. A shell may have gaps between its marks, so its centre is a mean and needn't be a level. Weight in a distant band can pull a mark far out, and the centre too.", "The shares of the highest filled and the lowest empty state are means over any states that are degenerate with them. Those within 0.3 eV can differ, since a flatter band nearby can outweigh that state.", "The rest of the states lies in shells that aren't named, such as most elements' outer s, or in no orbital, as between the atoms. Most metals' empty p shells aren't projected on, so their neighbours' counts and shares take in part of that weight.", "The empty d shell of Sr is projected on for the shares, and not for the counts.", "The d shell of Sr is wide enough to take in part of the neighbours' states, so its weight in the filled states can be too high."], "caution": "The crystal's structure or ground state is in some doubt; see the notes after the results.", "values": {"filled_shells": {"Si 3p": {"electrons_per_atom": 4.4, "centre_eV": -1.08, "lower_mark_eV": -1.8, "upper_mark_eV": -0.6}, "O 2p": {"electrons_per_atom": 5.4, "centre_eV": -4.15, "lower_mark_eV": -4.7, "upper_mark_eV": -3.6}}, "shares_within_0.3_eV_of_the_valence_band_top_percent": {"Si 3p": 69, "Sr 4d": 26, "O 2p": 1, "the rest": 4}, "shares_within_0.3_eV_of_the_conduction_band_bottom_percent": {"Sr 4d": 87, "Si 3p": 4, "the rest": 8}, "shares_of_the_highest_filled_state_percent": {"Si 3p": 80, "Sr 4d": 15, "O 2p": 1, "the rest": 4}, "shares_of_the_lowest_empty_state_percent": {"Sr 4d": 92, "the rest": 8}}, "structure": {"cell": {"a": 7.099, "b": 10.044, "c": 7.103}, "sites": [["Sr", "4c", 0.0069, 0.25, 0.0559], ["Sr", "8d", 0.2235, 0.0289, 0.7233], ["Si", "4c", 0.4811, 0.25, -0.004], ["O", "4a", 0, 0, 0]], "relaxed_in": "r²SCAN+rVV10", "starting_structure": "a measured one from the Crystallography Open Database"}, "ground_state": {"method": "r²SCAN+rVV10", "program": "our DFT code", "energy_above_hull_meV_per_atom": 0, "magnetic_order": "none"}, "notes_on_the_results": {"notes": ["The remaining notes are on the crystal's structure and ground state.", "In r²SCAN+rVV10, a gap as narrow as this crystal's is often half the real one, or less."]}, "run_times": {"this_property": ["Our DFT code, r²SCAN+rVV10 single point with density of states, 2 runs (20 atoms, 48 k-points, 384-point k-mesh for the density of states): 62 to 69 s each on 16 vCPUs (Intel Xeon).", "Of these, the runs added for the analysis of the shells used 17 vCPU-minutes.", "Of these, the runs added for the analysis of the band edges used 18 vCPU-minutes."]}}